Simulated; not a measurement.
{"formula": "PbTcO3", "space_group": "Fd-3m", "property": "a calculation that gave no result", "of": {"calculation": "magnetocrystalline anisotropy", "settings": {"functional": "r2SCAN", "self-consistent": false}}, "method": {"name": "magnetocrystalline anisotropy, for the crystal as relaxed in r²SCAN", "program": "dft"}, "notes": ["The remaining notes are on the crystal's structure and ground state.", "A real form can lie above another if it is made at high pressure or temperature. DFT can also misrank two forms, as r²SCAN puts rutile above anatase, and hcp Co above bcc.", "Without a U, r²SCAN can turn an insulating oxide or halide with moments into a metal.", "r²SCAN can give a metal moments that are too large, or that the real one lacks, and can choose the wrong order."], "structure": {"origin_choice": 2, "cell": {"a": 10.37}, "sites": [["Pb", "16c", 0, 0, 0], ["Tc", "16d", 0.5, 0.5, 0.5], ["O", "48f", 0.4291, 0.125, 0.125]], "relaxed_in": "r²SCAN", "starting_structure": "a calculated one from the Materials Project"}, "ground_state": {"method": "r²SCAN", "program": "dft", "energy_above_hull_meV_per_atom": 35, "magnetic_order": "ferromagnetic"}, "notes_on_the_results": {"notes": ["No orbital moments are given, since the spins' response to spin–orbit coupling could not be solved. By its cubic symmetry the crystal has no anisotropy of second order.", "The remaining notes are on the crystal's structure and ground state.", "Another structure of this formula, one from our own calculations in space group Imma, lies 23 meV per atom below the crystal."]}, "run_times": {"this_calculation": ["r²SCAN single point with force-theorem magnetic anisotropy, stopped by an error (20 atoms, 5×5×5 k-mesh, spin-polarised): 23 s on 16 vCPUs (AMD EPYC)."]}}